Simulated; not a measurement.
{"formula": "C6H10N4O8S2Zn", "space_group": "P-1", "property": "quasiparticle band gap", "method": {"name": "G₀W₀ from r²SCAN with the DFT code's correction for the incomplete basis and the self-energy's off-diagonal terms, without phonons or spin–orbit coupling, but for the values that name the coupling", "program": "The DFT code, with the basis correction and the off-diagonal terms from", "known_error": "In our tests on 8 compounds of Zn, G₀W₀ from r²SCAN with the basis correction and the self-energy's diagonal alone missed 4 measured band gaps by 0.3 eV on average (by 11% in the median) and by 0.6 at worst, and was too wide in 3 and too narrow in 1. It lay from 0.13 eV below to 1.20 eV above the 4 measured optical gaps, which excitons can lower, and differed from them by 18% in the median. Spin–orbit coupling was included in those tests. This record also has the off-diagonal terms, which usually narrow the gaps of Zn's oxides. With them and with spin–orbit coupling, in 3 compounds of Zn, G₀W₀ from r²SCAN missed 3 measured band gaps by 0.2 eV on average (by 9% in the median) and by 0.3 at worst, and was too wide in 2 and too narrow in 1."}, "notes": ["For the gap with spin–orbit coupling, each band edge is moved as the coupling moves it in r²SCAN.", "Excitons absorb light below this gap: by some tens of meV in a covalent semiconductor, by up to several tenths of an eV in an oxide, and by 1 to 4 eV where molecular ions or separate groups, such as NO₂⁻ or VO₄³⁻, hold them.", "Coordinates of k are in the reciprocal axes of the conventional cell."], "caution": "Some of these results are doubtful; see the notes after them.", "structure": {"cell": {"a": 7.04, "b": 7.286, "c": 7.344, "alpha": 61.26, "beta": 67.01, "gamma": 71.6}, "sites": [["Zn", "1a", 0, 0, 0], ["C", "2i", 0.1872, 0.8226, 0.6466], ["C", "2i", 0.2852, 0.8785, 0.4246], ["C", "2i", 0.3196, 0.085, 0.341], ["O", "2i", 0.0502, 0.3111, 0.8734], ["O", "2i", 0.194, 0.5762, 0.4044], ["O", "2i", 0.2922, 0.8866, 0.0702], ["O", "2i", 0.444, 0.3674, 0.7607], ["N", "2i", 0.1631, 0.9837, 0.6958], ["N", "2i", 0.2461, 0.1402, 0.5082], ["H", "2i", -0.0037, 0.3979, 0.7488], ["H", "2i", 0.1323, 0.6773, 0.7713], ["H", "2i", 0.198, 0.3256, 0.827], ["H", "2i", 0.2405, 0.2861, 0.4995], ["H", "2i", 0.3901, 0.1909, 0.1781], ["S", "2i", 0.338, 0.7318, 0.2756]], "relaxed_in": "r²SCAN+rVV10", "starting_structure": "a measured one from the Crystallography Open Database"}, "values": {"band_gap_eV": 7.8, "gap_type": "indirect, but nearly direct", "valence_top_at": "zone-boundary point k = (0, 0.5, 0)", "conduction_bottom_at": "zone-boundary point k = (0.5, 0.5, 0)", "least_direct_gap_eV": 7.82, "least_direct_gap_at": "zone-boundary point k = (0.5, 0.5, 0)", "numerical_error_eV": 0.25, "quasiparticle_weight_at_valence_top": 0.81, "quasiparticle_weight_at_conduction_bottom": 0.82, "gap_between_the_same_states_in_r²SCAN_eV": 5.21, "gap_between_the_same_states_with_bare_exchange_eV": null, "band_gap_with_spin_orbit_eV": 7.8, "least_direct_gap_with_spin_orbit_eV": 7.82}, "ground_state": {"method": "r²SCAN+rVV10", "program": "dft", "energy_above_hull_meV_per_atom": 205, "band_gap_eV": 5.18, "magnetic_order": "none"}, "notes_on_the_results": {"notes": ["G₀W₀ starts from r²SCAN without rVV10, whose gap on this structure is 5.19 eV.", "Other k-points, in another valley or along a flat band, lie so near an edge in energy that whether the gap is direct is too close to tell. Taken at face value, the valence band is about as high at the zone-boundary point k = (0, 0.5, 0.5) as at the zone-boundary point k = (0, 0.5, 0), and the conduction band is 0.01 eV higher at the zone-boundary point k = (0.5, 0, 0) than at the zone-boundary point k = (0.5, 0.5, 0).", "In r²SCAN+rVV10 the valence-band top is at a point near k = (0.4, 0.45, 0.24), where G₀W₀'s band is too near its own top to tell which is higher.", "In r²SCAN+rVV10 the conduction-band bottom is at a point near k = (0.46, 0.21, −0.02), where G₀W₀'s band is too near its own bottom to tell which is lower.", "On 27 k-points, with the screening and the empty bands cut off at 100 eV, G₀W₀'s gap is an unconverged 7.82 eV between the two states that form the edges with the basis correction, but before the bands mix. Extrapolating the mesh, from 8 and 27 points, changes that by 0.00 eV. The DFT code's own correction for the incomplete basis, taken from two further runs on that finer mesh, one without it and one with it and with the program's own choice of bands and screening cutoff, changes it by +0.01 eV. The self-energy's off-diagonal terms, which let the bands mix, are from one more run on that mesh, and change the gap by −0.03 eV. An edge lies between the mesh's points, where the correction is interpolated. The numerical error is about ±0.25 eV, mostly from the basis. The basis's share of that error isn't measured for this crystal, but is taken as 40% of the correction, and at least 0.25 eV. That of the mixing isn't estimated, and is left out.", "An edge lies at a k-point that only the coarser mesh has, so the gap with bare exchange isn't given.", "Leaving out phonons usually makes so wide a gap wider than the real one, but G₀W₀ itself can fall short here, and the two errors then partly cancel: against measured gaps with the phonons' narrowing removed, G₀W₀ from r²SCAN (with an extrapolated basis) was 0.3 eV too narrow in MgO and 0.9 in LiF.", "Where r²SCAN mixes Zn's filled 3d levels into the valence top, the off-diagonal terms can undo part of that and raise the top, though no second code has checked by how much.", "The weights Z, the gaps between the same states and any remark on the bands' order are for the states before they mix.", "The compact d levels of Zn converge very slowly with the basis in GW, so where they form a band edge, the gap rests on the DFT code's correction for that basis, and may be off by a few tenths of an eV. Its accuracy isn't established for Zn, where the error may be larger.", "Spin–orbit coupling changes r²SCAN's gap by under 0.02 eV.", "The quasiparticle equation is linearised, but for the off-diagonal terms' effect, which is the difference between its roots with and without them. The weights Z are from the runs without the basis correction.", "The DFT code gives the quasiparticle levels and their correction for the basis, and our own scripts extrapolate them in k-points and interpolate them onto a denser mesh of k-points."]}, "run_times": {"this_property": ["G₀W₀@r²SCAN quasiparticle energies with their ground state (31 atoms, 2×2×2 k-mesh, 745 bands, 100 eV screening cutoff): 68 s on 4 vCPUs (Intel Xeon).", "G₀W₀@r²SCAN quasiparticle energies with their ground state (31 atoms, 3×3×3 k-mesh, 745 bands, 100 eV screening cutoff): 36 s on 16 vCPUs (Intel Xeon).", "r²SCAN+rVV10 single point with band energies, 2 runs (31 atoms, 36 k-points): 6 s (bands at 14 k-points) and 9 s (bands at 3 k-points) on 16 vCPUs (Intel Xeon).", "G₀W₀@r²SCAN quasiparticle energies without the basis correction, with their ground state (31 atoms, 3×3×3 k-mesh, 745 bands, 100 eV screening cutoff): 5.7 min on 4 vCPUs (Intel Xeon).", "G₀W₀@r²SCAN quasiparticle energies with the basis correction, with their ground state (31 atoms, 3×3×3 k-mesh, 445 bands, 100 eV screening cutoff): 6.6 min on 4 vCPUs (Intel Xeon).", "G₀W₀@r²SCAN quasiparticle energies with the basis correction and off-diagonal terms, with their ground state (31 atoms, 3×3×3 k-mesh, 445 bands, 100 eV screening cutoff): 3.1 min on 4 vCPUs (Intel Xeon).", "r²SCAN single point, 2 runs (31 atoms): 7 s (36 k-points) and 14 s (150 k-points) on 16 vCPUs (AMD EPYC).", "r²SCAN single point with band energies, 3 runs (31 atoms, 36 k-points): from 7 s (bands at 15 k-points) to 15 s (bands at 156 k-points) on 16 vCPUs (AMD EPYC), summing to 33 s.", "r²SCAN+SOC single point with band energies (31 atoms, 36 k-points, with a search for the band edges over many further k-points): 13 s on 16 vCPUs (AMD EPYC).", "r²SCAN single point with band energies (31 atoms, 36 k-points, bands at 3 k-points): 4 s on 16 vCPUs (AMD EPYC).", "Together these used 99 vCPU-minutes."]}}